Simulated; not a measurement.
{"fragment": "RuO", "formula": "RuO", "covered_by": "O*, 8 in the cell, or 7.9 a nm²", "face": "Ru(0001)", "about": "Part of a network of reactions for the thermal atomic layer deposition of Ru on itself. The slab was cut from the crystal at rev-vdW-DF2's lattice (a = 2.711, c = 4.276 Å), and is 6.4 Å thick, with its lowest 50% of atoms held. In rev-vdW-DF2's tests of this slab with Cl, CO and an adatom, a finer k-mesh than the energies' moved an energy of adsorption by up to 0.01 eV (0.5%), a wider cell (where the site was the same) by 0.01 eV (0.6%), and more held layers by 0.07 eV (3.3%), where the percentages are of those energies' mean size.", "method": "Plane-wave PAW DFT in our DFT code. rev-vdW-DF2 made the structures and vibrations, from starts that learned potentials proposed, and r²SCAN+rVV10, optB88-vdW and RPBE are single points on those structures. optB88-vdW is close kin to rev-vdW-DF2, so their agreement shows little. RPBE has no dispersion, so it binds large fragments too weakly, to the slab and to each other. A star marks what is adsorbed. Energies are electronic, with no zero-point energy unless they say so. PET-MAD ran with D3 dispersion. The slab is Ru64, with its lowest 32 atoms held, in a cell of 1.02 nm² by 22.5 Å, with a dipole correction. Its k-mesh is 2×2 shifted for structures and 3×3 shifted for energies, which are extrapolated from a Gaussian smearing of 0.2 eV. Each energy had a search for lower electronic states. rev-vdW-DF2's also tested for a magnet, and the other methods have spin only where it found one. In a bond or a structure the slab's atoms are marked (s) and the layer's (l), and z is from the slab's highest atom under the layer alone. Atoms count as bonded within 1.22 times the sum of their covalent radii plus 0.1 Å, and hollows of different stacking aren't told apart. Wavenumbers are with the slab held still, so by the reduced mass the stretch of a bond to one of its atoms is too low, by up to about half where that atom is much the lighter. The layer is held still too, so the stretch of a heavy atom's bond to one of its light atoms can be several times too low. The layer's copies are spectators, and whatever the equation names is added to them. Every structure has that same count, which stay whole on the slab but are arranged anew, and its energy is taken against the layer alone, as its own search arranged it, which needn't be the lowest way. What is added can squeeze the spectators into the rest of a small cell, which can cost more than on a wide face at this coverage. Only a metal atom that is added, bare or in a complex, may bond to spectators, and not if one of its ligands is their like. Any other bond to one counts as another species, and so as another step. Whether such a layer would form, or last at a process's temperature, isn't tested here.", "the_layer_alone_in_rev-vdW-DF2": {"copies_by_their_bonds": {"O to 3 Ru": 8}}, "known_errors": ["Against 9 binding energies of H, O and small molecules on Ru, Rh and Ir, derived from measurements, the mean absolute error was 0.33 eV (29% of the mean size) in rev-vdW-DF2, 0.49 (43%) in r²SCAN+rVV10, 0.33 (29%) in optB88-vdW and 0.29 (25%) in RPBE. In rev-vdW-DF2, all of them were too strong. RPBE's error is mostly that of NH₃ and two alkanes, which it binds too weakly or not at all. In rev-vdW-DF2, 7 differences between them of over 0.2 eV (0.61 on average) were 25% off, and 100% had the right sign. So rev-vdW-DF2 missed our pass mark (0.2 eV and 25%, with differences under 50% off and 85% right in sign). Trends between faces are barely tested. No measured case had a halogen, a precursor or a large ligand, or was on Mo or a compound.", "In all 26 whole reactions that were checked against tabulated enthalpies (of metal halides, carbonyls and RuO₄), all four methods put the way from the gaseous precursor to the film too far uphill, by a mean 1.6 to 1.9 eV a molecule (47% to 57% of the mean size). Their spread doesn't show this error, and how it's shared among the steps is unknown.", "That check is of clean faces. Among spectators only two values were checked, water's binding among O on Ru and CO's barrier to burning among O on Rh (with 0.44 of a layer, against the measured 0.5), and the mean absolute error was 0.18 eV (20% of the mean size) in rev-vdW-DF2, 0.33 (37%) in r²SCAN+rVV10, 0.18 (21%) in optB88-vdW and 0.27 (30%) in RPBE. These are too few for a pass.", "A lower arrangement may exist. A fragment that is no step's reactant has seldom had such a start.", "Of 161 random states and tops on covered faces, a search twice as long from another seed found one lower by over 0.1 eV for 29 (18%), by 1.12 eV at most, and only a higher one for 25. It found one for 1 of the 2 that had none.", "In 14 random cases with no spin in the narrower cells, VASP's r²SCAN+rVV10 gave the saddles' heights over their two ends within 0.008 eV of this program's on average (1.0% of their mean size), and 0.04 eV at worst."], "search": "The learned potential PET-MAD relaxed 56 starts, and then 32 changes to the lowest. Some were set aside, as it bonded to a spectator (17 starts). Another learned potential relaxed the lowest again. DFT relaxed 5 of the proposed structures.", "reaction": "Ru(solid) + H2O(g) → RuO* + H2(g)", "its_energy_eV": {"covered": {"rev-vdW-DF2": 2.53, "r²SCAN+rVV10": 2.7, "optB88-vdW": 2.41, "RPBE": 2.51, "range": "0.29 eV, 11% of their mean size (0.29 eV without RPBE)", "signs": "agree"}, "clean": {"rev-vdW-DF2": 1.22, "r²SCAN+rVV10": 1.3, "optB88-vdW": 1.08, "RPBE": 1.2}}, "rise_from_the_clean_face_eV": {"rev-vdW-DF2": 1.31, "r²SCAN+rVV10": 1.39, "optB88-vdW": 1.33, "RPBE": 1.31, "range": "0.08 eV, 6% of their mean size (0.08 eV without RPBE)", "signs": "agree"}, "in_rev-vdW-DF2": {"bonded": "Ru to 4 Ru", "bonded_on_the_clean_face": "Ru to 3 Ru", "bonds_to_the_slab_Å": {"Ru1–Ru(s)": [2.39, 2.43, 2.71, 3.05]}, "own_bonds_Å": {"Ru1–O2": 1.68}, "bader_charge_e": 0.08, "bader_charges_e": {"Ru1": 0.68, "O2": -0.6}, "work_function_eV": {"the_layer_alone": 6.06, "with_it": 6.5}, "wavenumbers_cm-1": "52 77 87 186 194 927", "to_the_nearest_spectators_Å": ["Ru1–O(l) 3.19", "Ru1–O(l) 4.10", "Ru1–O(l) 4.43"], "structure_Å": "Ru1 0.00 0.00 1.80; O2 0.06 -0.08 3.47; Ru(s) -0.94 -1.04 -0.14; Ru(s) -2.13 1.28 0.04; Ru(s) 1.76 -1.03 0.03; Ru(s) 0.44 1.41 -0.12; O(l) 3.13 -0.15 1.19; O(l) -3.50 2.05 1.22; O(l) -3.58 -2.54 1.25"}, "run_times": ["a search for a fragment's layers with the learned potential PET-MAD (82 atoms): 707 s on 16 vCPUs (AMD EPYC).", "anneals by molecular dynamics, and relaxations with a learned potential, and not DFT (72 atoms): 100 s on one shared H100.", "relaxations with a learned potential, and not DFT, 2 runs (72 to 74 atoms): 1 s each on one shared H100.", "rev-vdW-DF2 relaxation of a slab in our DFT code, 9 runs (72 to 74 atoms): 32 to 226 s each on 16 vCPUs (AMD EPYC, Intel Xeon).", "rev-vdW-DF2 single point on a slab in our DFT code, with a search for lower electronic states, 3 runs (72 to 74 atoms): 19 to 626 s each on 16 vCPUs (AMD EPYC, Intel Xeon).", "a search for a fragment's poses with the learned potential PET-MAD (66 atoms): 74 s on 16 vCPUs (AMD EPYC).", "a search for a fragment's poses among spectators with the learned potential PET-MAD (74 atoms): 117 s on 16 vCPUs (AMD EPYC).", "r²SCAN+rVV10 single point on a slab in our DFT code, with a search for lower electronic states, 2 runs (72 to 74 atoms): 115 to 129 s each on 16 vCPUs (AMD EPYC).", "optB88-vdW single point on a slab in our DFT code, with a search for lower electronic states, 2 runs (72 to 74 atoms): 36 to 165 s each on 16 vCPUs (AMD EPYC, Intel Xeon).", "RPBE single point on a slab in our DFT code, with a search for lower electronic states, 2 runs (72 to 74 atoms): 29 to 63 s each on 16 vCPUs (AMD EPYC, Intel Xeon).", "rev-vdW-DF2 force constants of an adsorbate by finite differences in our DFT code (74 atoms): 171 s on 16 vCPUs (AMD EPYC)."]}